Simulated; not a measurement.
{"subject": "ZnO with F on 1.39% of the O sites (5.9×10²⁰ cm⁻³)", "series": ["Dopants on 1.39% of the O sites of ZnO (5.9×10²⁰ cm⁻³)", "F on O in ZnO"], "host": {"name": "ZnO", "space_group": "P6_3mc", "conventional_vectors_ang": {"a": [3.235, 0.0, 0.0], "b": [-1.618, 2.802, 0.0], "c": [0.0, 0.0, 5.212]}, "about": "Its lattice was relaxed beforehand in our DFT code, with r²SCAN.", "conduction_edge_at": "Γ", "valence_edge_at": "Γ"}, "cell": {"about": "One neutral dopant in a periodic cell with the undoped lattice, so the dopants form an ordered array, all of them substitutional, with no pairs, clusters or compensating defects. It doesn't show whether so much can be dissolved, or how much of it would be active in a real sample. In particular, one neutral dopant can't form a negative DX centre by taking another's electron.", "formula": "Zn72O71F", "nearest_dopants_apart_ang": 11.2, "vectors_ang": [[-9.706, -5.604, 0.0], [-9.706, 5.604, 0.0], [0.0, 0.0, -15.635]]}, "structure": {"method": "r²SCAN in VASP 6.6.1 (our patched build), on a k-mesh of 3×3×3, through Γ, with our own optimiser. PBEsol first relaxed 6 starts with no symmetry in a cell of 72 atoms: the dopant on its site, with its neighbours moved out or in, with a bond broken in either of two ways, and shaken. r²SCAN then relaxed the lowest few there, each with the symmetry that it nearly had, and the best once more with no symmetry and a bond stretched. The lowest, and up to three others that might be lower at this concentration, were then relaxed in this cell. A form with less symmetry is taken only if it's lower by about 0.03 eV. In r²SCAN, a dopant whose valence differs from the replaced atom's began with a moment, and unless one is given lost it, or was lower without it. A hybrid's own relaxation, which wasn't run, might trap a carrier that this leaves free.", "site": "O site, beside 4 Zn", "point_group": "3m", "keeps_the_site's_symmetry": true, "dopant's_move_ang": 0.0, "bonds_ang": ["Zn 2.160", "Zn 2.160", "Zn 2.160", "Zn 2.191"], "the_replaced_atom's_bonds_ang": ["Zn 1.971", "Zn 1.971", "Zn 1.971", "Zn 1.978"], "atoms_near_the_dopant_ang": ["F 0.000 0.000 0.000", "Zn 0.000 2.049 0.686", "Zn 1.774 -1.024 0.686", "Zn -1.774 -1.024 0.686", "Zn 0.000 0.000 -2.191", "O -1.629 -0.941 -2.589", "O 0.000 1.881 -2.589", "O 1.629 -0.941 -2.589", "O -1.613 -0.931 2.609", "O 0.000 1.863 2.609", "O 1.613 -0.931 2.609", "O -3.237 0.014 -0.009", "O 1.606 -2.811 -0.009", "O -1.606 -2.811 -0.009", "O 1.631 2.796 -0.009", "O -1.631 2.796 -0.009", "O 3.237 0.014 -0.009", "Zn 0.000 0.000 3.255", "Zn 0.000 -3.758 0.641", "Zn 3.254 1.879 0.641", "Zn -3.254 1.879 0.641", "Zn -3.253 0.010 -1.994", "Zn 1.618 -2.822 -1.994", "Zn -1.618 -2.822 -1.994", "Zn 1.635 2.812 -1.994", "Zn -1.635 2.812 -1.994", "Zn 3.253 0.010 -1.994"]}, "lattice_strain": {"method": "r²SCAN in VASP 6.6.1 (our patched build): the doped cell's stress, less the undoped cell's and corrected for the plane waves' cutoff and the forces left on its atoms, over the host's stiffness. This is the strain that would free the cell, to first order, averaged over the dopant's orientations. It includes the free carriers' own effect. The bands below are at the undoped lattice, and the gap's further change is the undoped host's under this strain, in r²SCAN.", "known_error": "Against measured lattices, for 17 dopants in Si, Ge, diamond, GaAs, GaSb and two oxides, the median error in the strain over the dopants' density was 0.25 Å³, or 9%, with every sign right, which passed our check. In those oxides, Nb's in SrTiO₃ was 1% too large, and Sn's in In₂O₃ 37% too small. It has no layered host.", "mean_linear_strain_percent": 0.136, "by_axis_percent": {"across c": 0.116, "along c": 0.176}, "linear_strain_over_the_dopants'_density_ang3": 2.31, "gap's_further_change_eV": -0.007}, "bands": {"method": "Each method is a self-consistent run in VASP 6.6.1 (our patched build) on the structure above, with a Gaussian smearing of 0.08 eV and no spin–orbit coupling. Our own script unfolds its orbitals by projecting them on the host's Bloch states. A doped cell's band edge is where most of the weight of the host's edge state has gone, so the dopant's own states may lie in the gap beyond it. Where the dopant splits degenerate states, an edge or valley is the mean of those that fold onto one k-point of the cell. Changes are from the same cell with no dopant, and an edge's own shift is against the mean potential at the cores of the host's atoms beyond the dopant's neighbours. A share on an atom is that of the weight within all the atoms' spheres. Carriers count as free where over half of their orbital (or 35%, if that gives a whole number of them) lies on the host's few states nearest the edge, or nearly all on its nearest dozen, and the edge itself holds some. Two filled orbitals that share one such state evenly count as one. The plane waves reach 430 eV, with the PAW files F, O_GW and Zn_GW. The undoped host's Fermi surface for that many carriers comes from fine k-meshes of its primitive cell, in the same method, at 0 K, and gives the rigid bands' values. The unfolded band's shift and slope at one pair of k-points then give the values with the dopant, and those with the same carriers in a uniform background in its place. Those points lie away from the array's Bragg planes, on HSE06's surface for the nearest of 0.5, 1, 2 or 3 carriers in the cell. An ordered array also slows an orbital just by mixing in the host's states that it folds nearby, as a random alloy wouldn't. So the slope is divided by that which the same mixture of up to 14 of the nearest would have in the rigid bands. The Fermi level and the edges keep the array's repulsion between those states, except among nearly level ones, whose mean is taken. The optical mass is ne²/ε₀ωp², with ωp unscreened, so a measured plasma edge lies lower by about √ε∞. It has no enhancement by phonons. None of these functionals has the carriers' dynamical screening, which narrows a real doped crystal's gap, and only the hybrid has part of their exchange. The absorption edge is the lowest vertical transition that the carriers don't block, whether or not it's allowed, with no excitons or band tails. The band that holds no carriers is taken to shift as its edge does. The array folds host states near the conduction edge onto each other, and the dopant's self-consistent potential mixes them. The scattering potential is the root-mean-square matrix element between those that first become nearly level, about 0.54 eV from the edge and 0.40 Å⁻¹ apart, times the cell's volume. Where a second band is nearly level at the same wavevector, the mean includes the element with it too, which may be zero by symmetry. In the Born approximation the rate of scattering between them goes as its square. It isn't a mobility, and says nothing of scattering between other states. It's left out where the dopant mixes them strongly with further levels.", "known_error": "The masses missed our check against measured plasma energies: for 10 pairs of host and dopant, HSE06's median error was 32%, and the meta-GGAs' 19 to 34%. In HSE06, Mo in In₂O₃ got no mass, and counts as a miss. P in Ge was within 1%, Sn in In₂O₃ about 10% too light, C in GaAs 45% too heavy, and Nb in SrTiO₃ 65% too light. Two labs' masses for Al in ZnO themselves differ by a factor of 1.8. The rise of the absorption edge, or of the Fermi level over the valence edge, missed our check: for 10 donors in oxides and GaN, HSE06's was always above the measured one, by a median of 0.24 eV, or 82%, and the meta-GGAs' by 0.23 to 0.29 eV. It had the right order in 39 of the 41 pairs of one lab's samples that differ by over 0.05 eV. The gap's narrowing by carriers missed our check: for Si in β-Ga₂O₃ and Zn in GaAs, HSE06 gave only about 12% of that inferred from measurements, and the meta-GGAs about 5%. In our tests on F in ZnO and Al in Si, a cutoff of 620 eV with finer grids moved the meta-GGAs' change of gap, Fermi level and mass by at most 1%. For Al in 54 atoms of Si, a finer k-mesh moved HSE06's by 3%, 1% and under 1%. The array's shape matters. For 147 dopants in two shapes of cell, scaled to one concentration, r²SCAN's change of gap differed by a median of 0.012 eV (28% of it), and for one in ten by over 0.04 eV, or more than its own size. Between two shapes of cell, for 120 donors and acceptors in r²SCAN, the dopant's effect on the Fermi level differed by a median of 0.006 eV (2% of its depth), and for one in ten by over 0.04 eV (9%). Its effect on the mass differed by under 4% of the mass for nine in ten.", "r²SCAN, a meta-GGA": {"k_mesh": "3×3×3, through Γ", "spin": "It was run without spin.", "outcome": "Each dopant gives 1 free electron to the host's conduction band, or 5.9×10²⁰ cm⁻³.", "undoped_gap_eV": 1.232, "gap_change_eV": -0.027, "conduction_edge": {"shift_eV": -0.044, "weight_kept_percent": 99, "on_the_dopant_percent": 0.3}, "valence_edge": {"shift_eV": -0.016, "weight_kept_percent": 97, "on_the_dopant_percent": 0.0, "split_between": [{"shift_eV": -0.257, "weight_percent": 10}, {"shift_eV": 0.01, "weight_percent": 87}]}, "free_electrons": {"with_the_dopant": {"fermi_level_above_the_conduction_edge_eV": 0.863, "fermi_level_above_the_valence_edge_eV": 2.068, "absorption_edge's_rise_eV": 0.922, "optical_mass_in_electron_masses": 0.398, "unscreened_plasma_energy_eV": 1.43}, "undoped_in_a_uniform_background": {"gap_change_eV": -0.012, "fermi_level_above_the_conduction_edge_eV": 0.872, "absorption_edge's_rise_eV": 0.946, "optical_mass_in_electron_masses": 0.395, "unscreened_plasma_energy_eV": 1.43}, "undoped_with_rigid_bands": {"fermi_level_above_the_conduction_edge_eV": 0.869, "absorption_edge's_rise_eV": 0.955, "optical_mass_in_electron_masses": 0.395, "optical_mass_by_axis": {"across c": 0.401, "along c": 0.384}, "unscreened_plasma_energy_eV": 1.43, "states_at_the_fermi_level_per_eV_cm3": 1.4e+21}, "rigid_bands'_change_with_spin_orbit_coupling": {"fermi_level's_depth_eV": 0.0, "optical_mass_percent": 0}}, "band_at_the_fermi_surface": {"slope_over_the_undoped_band's": 0.99, "with_only_the_seven_nearest_put_down_to_the_array": 0.99, "with_the_array's_own_slowing": 0.99, "weight_kept_percent": 99, "on_the_dopant_percent": 0.5, "on_the_replaced_atom_when_undoped_percent": 0.8}, "scattering_potential_for_electrons_eV_ang3": 67.0}, "TASK, a meta-GGA made for band gaps": {"k_mesh": "3×3×3, through Γ", "spin": "It was run without spin.", "outcome": "Each dopant gives 1 free electron to the host's conduction band, or 5.9×10²⁰ cm⁻³.", "undoped_gap_eV": 2.066, "gap_change_eV": -0.045, "conduction_edge": {"shift_eV": -0.059, "weight_kept_percent": 99, "on_the_dopant_percent": 0.3}, "valence_edge": {"shift_eV": -0.015, "weight_kept_percent": 97, "on_the_dopant_percent": 0.0, "split_between": [{"shift_eV": -0.264, "weight_percent": 10}, {"shift_eV": 0.013, "weight_percent": 87}]}, "free_electrons": {"with_the_dopant": {"fermi_level_above_the_conduction_edge_eV": 0.785, "fermi_level_above_the_valence_edge_eV": 2.807, "absorption_edge's_rise_eV": 0.829, "optical_mass_in_electron_masses": 0.399, "unscreened_plasma_energy_eV": 1.42}, "undoped_in_a_uniform_background": {"gap_change_eV": -0.029, "fermi_level_above_the_conduction_edge_eV": 0.793, "absorption_edge's_rise_eV": 0.852, "optical_mass_in_electron_masses": 0.397, "unscreened_plasma_energy_eV": 1.43}, "undoped_with_rigid_bands": {"fermi_level_above_the_conduction_edge_eV": 0.789, "absorption_edge's_rise_eV": 0.877, "optical_mass_in_electron_masses": 0.398, "optical_mass_by_axis": {"across c": 0.404, "along c": 0.386}, "unscreened_plasma_energy_eV": 1.43, "states_at_the_fermi_level_per_eV_cm3": 1.4e+21}}, "band_at_the_fermi_surface": {"slope_over_the_undoped_band's": 1.0, "with_only_the_seven_nearest_put_down_to_the_array": 1.0, "with_the_array's_own_slowing": 0.99, "weight_kept_percent": 99, "on_the_dopant_percent": 0.4, "on_the_replaced_atom_when_undoped_percent": 0.7}, "scattering_potential_for_electrons_eV_ang3": 82.0}, "LAK, a meta-GGA made for gaps and bonding": {"k_mesh": "3×3×3, through Γ", "spin": "It was run without spin.", "outcome": "Each dopant gives 1 free electron to the host's conduction band, or 5.9×10²⁰ cm⁻³.", "undoped_gap_eV": 1.463, "gap_change_eV": -0.026, "conduction_edge": {"shift_eV": -0.043, "weight_kept_percent": 99, "on_the_dopant_percent": 0.4}, "valence_edge": {"shift_eV": -0.017, "weight_kept_percent": 97, "on_the_dopant_percent": 0.0, "split_between": [{"shift_eV": -0.258, "weight_percent": 10}, {"shift_eV": 0.01, "weight_percent": 87}]}, "free_electrons": {"with_the_dopant": {"fermi_level_above_the_conduction_edge_eV": 0.827, "fermi_level_above_the_valence_edge_eV": 2.264, "absorption_edge's_rise_eV": 0.887, "optical_mass_in_electron_masses": 0.401, "unscreened_plasma_energy_eV": 1.42}, "undoped_in_a_uniform_background": {"gap_change_eV": -0.004, "fermi_level_above_the_conduction_edge_eV": 0.836, "absorption_edge's_rise_eV": 0.918, "optical_mass_in_electron_masses": 0.398, "unscreened_plasma_energy_eV": 1.43}, "undoped_with_rigid_bands": {"fermi_level_above_the_conduction_edge_eV": 0.835, "absorption_edge's_rise_eV": 0.921, "optical_mass_in_electron_masses": 0.398, "optical_mass_by_axis": {"across c": 0.403, "along c": 0.388}, "unscreened_plasma_energy_eV": 1.43, "states_at_the_fermi_level_per_eV_cm3": 1.4e+21}}, "band_at_the_fermi_surface": {"slope_over_the_undoped_band's": 0.99, "with_only_the_seven_nearest_put_down_to_the_array": 0.99, "with_the_array's_own_slowing": 0.99, "weight_kept_percent": 98, "on_the_dopant_percent": 0.5, "on_the_replaced_atom_when_undoped_percent": 0.7}, "scattering_potential_for_electrons_eV_ang3": 80.0}, "no_result": {"HSE06": "It wasn't run in this cell."}, "agreement": "The methods agree on the number of free carriers. At the undoped lattice the gap narrows in r²SCAN, TASK and LAK. Against the rigid bands', the optical mass changes by no more than 8% in r²SCAN, TASK and LAK."}, "run_times": ["PBEsol relaxation of a doped cell in VASP, 6 runs (72 atoms): 435 to 1,218 s each on 8 vCPUs (AMD EPYC).", "r²SCAN relaxation of a doped cell in VASP, 5 runs (72 to 144 atoms): 1,158 to 6,712 s each on 32 vCPUs (AMD EPYC, Intel Xeon).", "r²SCAN bands of the doped cell in VASP (144 atoms): 2,372 s on 32 vCPUs (AMD EPYC).", "r²SCAN bands of the undoped cell in VASP (144 atoms): 1,694 s on 32 vCPUs (AMD EPYC).", "r²SCAN bands of the undoped cell with carriers in a uniform background in VASP (144 atoms): 1,873 s on 32 vCPUs (Intel Xeon).", "TASK bands of the doped cell in VASP (144 atoms): 3,033 s on 32 vCPUs (Intel Xeon).", "TASK bands of the undoped cell in VASP (144 atoms): 2,910 s on 32 vCPUs (Intel Xeon).", "TASK bands of the undoped cell with carriers in a uniform background in VASP (144 atoms): 2,340 s on 32 vCPUs (AMD EPYC).", "LAK bands of the doped cell in VASP (144 atoms): 4,929 s on 32 vCPUs (AMD EPYC).", "LAK bands of the undoped cell in VASP (144 atoms): 3,335 s on 32 vCPUs (AMD EPYC).", "LAK bands of the undoped cell with carriers in a uniform background in VASP (144 atoms): 2,055 s on 32 vCPUs (AMD EPYC).", "r²SCAN stress of the doped cell in VASP (144 atoms): 3,095 s on 32 vCPUs (AMD EPYC).", "r²SCAN stress of the undoped cell in VASP (144 atoms): 1,878 s on 32 vCPUs (Intel Xeon)."]}